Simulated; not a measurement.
{"formula": "LaAgOSe", "space_group": "P4/nmm", "property": "phonon spectrum", "method": {"name": "harmonic phonons by finite displacements in r²SCAN", "program": "The DFT code for the forces and phonopy 4.13 for the interpolation, with our own scripts for the force constants and sums", "known_error": "In our tests of r²SCAN on insulators without moments, the highest optical frequency at Γ, without any longitudinal shift, was typically 1.3% from the measured one (91 crystals) and the entropy at 298 K 1.2% (62), with nine in ten within about 6 and 4%, but one soft polar mode was 30% too low."}, "notes": ["The force constants are from frozen waves at 8 distinct wavevectors, on a superlattice that is at least 11 Å across.", "The LO–TO splitting is from Born charges and ε∞ found by perturbation theory with r²SCAN.", "The optical frequencies at Γ are without the shift of the longitudinal modes.", "The sums over the modes are given whether or not the crystal survives to each temperature, and leave out anharmonicity and thermal expansion.", "An instability between the calculated wavevectors could be missed, as could a weak one to a uniform strain.", "The Debye temperature is that of a Debye spectrum with the same mean frequency, and can lie far from the usual one, which rests on the sound waves.", "The dispersion's lines are in the reciprocal axes of the conventional cell, and run from Γ up to the wave that doubles the primitive cell. A point with * is interpolated, which is least sure for the lowest branches, and can make a real mode imaginary. At ζ = 0 the longitudinal modes have their shift for that direction.", "The remaining notes are on the crystal's structure and ground state.", "r²SCAN puts Cu's and Ag's filled d levels too high, so such a compound's gap is typically 0.6 to 1.1 eV too narrow, and can close."], "structure": {"origin_choice": 2, "cell": {"a": 4.129, "c": 9.42}, "sites": [["Ag", "2a", 0.75, 0.25, 0], ["La", "2c", 0.25, 0.25, 0.3718], ["O", "2b", 0.75, 0.25, 0.5], ["Se", "2c", 0.25, 0.25, 0.8036]], "relaxed_in": "r²SCAN", "starting_structure": "a calculated one from the Open Quantum Materials Database"}, "values": {"has_imaginary_modes": false, "highest_frequency_cm-1": 524, "optical_frequencies_at_gamma_cm-1": [41, 41, 64, 82, 85, 85, 90, 90, 118, 118, 132, 132, 139, 157, 191, 288, 288, 301, 414, 414, 436], "highest_longitudinal_frequency_at_gamma_cm-1": 524, "frequencies_at_zone_boundary_cm-1": {"Z": [30, 30, 34, 34, 57, 60, 64, 81, 81, 91, 91, 120, 120, 130, 130, 162, 169, 192, 288, 288, 301, 414, 414, 524], "M": [31, 31, 50, 50, 90, 90, 113, 113, 122, 122, 140, 140, 146, 146, 158, 158, 202, 202, 268, 268, 285, 285, 511, 511], "A": [31, 31, 51, 51, 90, 90, 113, 113, 120, 120, 142, 142, 146, 146, 159, 159, 201, 201, 268, 268, 286, 286, 510, 510], "X": [54, 54, 68, 68, 77, 77, 92, 92, 101, 101, 105, 105, 140, 140, 154, 154, 183, 183, 323, 323, 355, 355, 448, 448], "R": [55, 55, 68, 68, 77, 77, 87, 87, 100, 100, 106, 106, 140, 140, 156, 156, 184, 184, 321, 321, 355, 355, 450, 450]}, "dispersion_cm-1": {"(ζ, 0, 0)": {"ζ = 0": [0, 0, 0, 41, 42, 64, 82, 85, 85, 90, 118, 118, 122, 132, 132, 139, 157, 191, 288, 301, 395, 414, 414, 436], "ζ = 1/8*": [23, 24, 37, 49, 52, 64, 74, 85, 91, 91, 116, 126, 127, 130, 135, 142, 159, 185, 292, 301, 399, 405, 410, 443], "ζ = 1/4*": [42, 46, 51, 61, 66, 67, 83, 86, 92, 95, 113, 125, 131, 138, 143, 156, 161, 177, 302, 307, 370, 399, 423, 451], "ζ = 3/8*": [54, 55, 56, 67, 74, 77, 86, 86, 99, 100, 108, 115, 135, 142, 150, 157, 174, 181, 309, 329, 343, 380, 438, 453], "ζ = 1/2": [54, 54, 68, 68, 77, 77, 92, 92, 101, 101, 105, 105, 140, 140, 154, 154, 183, 183, 323, 323, 355, 355, 448, 448]}, "(ζ, ζ, 0)": {"ζ = 0": [0, 0, 0, 41, 42, 64, 82, 85, 85, 90, 118, 118, 122, 132, 132, 139, 157, 191, 288, 301, 395, 414, 414, 436], "ζ = 1/8*": [27, 31, 49, 51, 61, 67, 69, 87, 92, 101, 124, 126, 127, 133, 136, 143, 160, 181, 283, 301, 390, 399, 420, 451], "ζ = 1/4": [32, 53, 54, 68, 73, 75, 83, 92, 104, 120, 129, 133, 135, 135, 151, 158, 163, 184, 274, 297, 347, 355, 464, 478], "ζ = 3/8*": [31, 49, 51, 52, 86, 90, 95, 104, 118, 125, 135, 140, 142, 143, 156, 157, 190, 197, 269, 290, 298, 306, 498, 502], "ζ = 1/2": [31, 31, 50, 50, 90, 90, 113, 113, 122, 122, 140, 140, 146, 146, 158, 158, 202, 202, 268, 268, 285, 285, 511, 511]}, "(0, 0, ζ)": {"ζ = 0": [0, 0, 0, 41, 41, 64, 85, 85, 86, 90, 90, 118, 118, 132, 132, 157, 173, 191, 288, 288, 301, 414, 414, 524], "ζ = 1/8*": [9, 9, 16, 41, 41, 64, 84, 84, 84, 90, 90, 118, 118, 132, 132, 158, 172, 192, 288, 288, 301, 414, 414, 524], "ζ = 1/4*": [18, 18, 31, 39, 39, 64, 78, 83, 83, 91, 91, 118, 118, 131, 131, 159, 171, 192, 288, 288, 301, 414, 414, 524], "ζ = 3/8*": [26, 26, 37, 37, 45, 64, 69, 82, 82, 91, 91, 119, 119, 131, 131, 161, 170, 192, 288, 288, 301, 414, 414, 524], "ζ = 1/2": [30, 30, 34, 34, 57, 60, 64, 81, 81, 91, 91, 120, 120, 130, 130, 162, 169, 192, 288, 288, 301, 414, 414, 524]}}, "density_of_states": {"bin_width_cm-1": 40, "percent_of_modes": [3, 19, 21, 23, 8, 0, 1, 8, 4, 3, 2, 4, 3, 0]}, "mean_frequency_cm-1": 173, "mean_frequency_by_element_cm-1": {"Ag": 76, "La": 130, "O": 361, "Se": 125}, "debye_temperature_of_the_mean_frequency_K": 332, "widest_gap_cm-1": 66, "branch_groups": [{"branches": 18, "range_cm-1": [0, 202], "kinetic_energy_percent": {"Ag": 33, "Se": 33, "La": 32}}, {"branches": 6, "range_cm-1": [268, 524], "kinetic_energy_percent": {"O": 97}}], "zero_point_energy_meV_per_atom": 32.2, "vibrational_free_energy_meV_per_atom": {"50 K": 31, "100 K": 26, "200 K": 3, "298 K": -30, "600 K": -173, "1000 K": -423}, "vibrational_entropy_J_per_K_mol_atoms": {"50 K": 5.7, "100 K": 14.7, "200 K": 27.8, "298 K": 36.7, "600 K": 53.3, "1000 K": 65.9}, "isochoric_heat_capacity_J_per_K_mol_atoms": {"50 K": 9.5, "100 K": 16.2, "200 K": 21.3, "298 K": 23.0, "600 K": 24.4, "1000 K": 24.7}, "isochoric_specific_heat_at_298_K_J_per_g_K": 0.27, "mean_on_site_force_constant_N_per_m": {"Ag": 44, "La": 169, "O": 130, "Se": 79}, "rms_displacement_along_one_axis_at_298_K_Å": {"Ag": 0.142, "La": 0.079, "O": 0.087, "Se": 0.099}, "rms_displacement_along_one_axis_at_0_K_Å": {"Ag": 0.05, "La": 0.034, "O": 0.057, "Se": 0.044}, "rms_displacement_by_axis_at_298_K_Å": {"Ag": {"c": 0.144, "perpendicular to c": 0.141}, "La": {"c": 0.085, "perpendicular to c": 0.075}, "O": {"c": 0.098, "perpendicular to c": 0.081}, "Se": {"c": 0.096, "perpendicular to c": 0.1}}}, "ground_state": {"method": "r²SCAN", "program": "dft", "energy_above_hull_meV_per_atom": 0, "magnetic_order": "none"}, "notes_on_the_results": {"notes": ["The zone's boundary is listed only where a wave doubles the cell. The softest mode there has 91% of its kinetic energy on Ag, and moves the atoms mostly perpendicular to c. Ag moves furthest.", "The remaining notes are on the crystal's structure and ground state.", "The crystal's relaxation began in space group Pcca with 16 atoms in the primitive cell, and ended within 0.03 Å of the higher symmetry of space group P4/nmm."]}, "run_times": {"this_property": ["r²SCAN single point, 9 runs (8 atoms, 128 k-points): 11 to 24 s each on 4 vCPUs (AMD EPYC), summing to 3.2 min.", "r²SCAN single point, 24 runs: from 12 s (16 atoms, 64 k-points) to 42 s (32 atoms, 32 k-points) on 16 vCPUs (AMD EPYC), summing to 9.3 min.", "r²SCAN DFPT permittivity and Born charges with their ground state (8 atoms, 100 k-points, further k-points of its own for the field's response): 64 s on 4 vCPUs (AMD EPYC).", "phonopy, phonon spectrum and thermal properties from given force constants (8 atoms): 3 s on 4 vCPUs (AMD EPYC).", "phonopy, phonon density of states from given force constants (8 atoms): 2 s on 4 vCPUs (AMD EPYC).", "phonopy, phonon dispersion from given force constants (8 atoms): 3 s on 4 vCPUs (AMD EPYC).", "Together these used 2.8 vCPU-hours."]}}